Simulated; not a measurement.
{"formula": "C14H8CdN4O4", "space_group": "P2_1/c", "property": "orbital make-up of the electronic states", "method": {"name": "r²SCAN+rVV10, with Löwdin's projections of the states", "program": "our DFT code", "known_error": "In our tests on 61 crystals, our DFT code and VASP agreed within 0.05 eV on a centre and 1 point on a share nine times in ten, but another choice of orbitals often changes a share by 10 to 60% of itself, and typically moves a centre by 0.1 eV, or by 0.3 for an early metal's d and 0.7 for a metal's p."}, "notes": ["Our DFT code projects the states on free atoms' orbitals, made orthogonal by Löwdin's method, and our own script averages over energy, so counts and shares are approximate.", "A shell's centre is the mean energy of the middle 80% of its filled states, over all its element's atoms, and its marks are the means around their 10% and 90% points. Its count includes its share of the bonds, so a formally empty shell has one too.", "In our tests against measurement (in arXiv:1505.05245 and arXiv:2007.11150), r²SCAN put the d states of Zn and Cd 1.6 to 3.2 eV too high.", "Energies are from the valence-band top, and states are counted down to −12 eV, or −17 for Cd 4d. A shell may have gaps between its marks, so its centre is a mean and needn't be a level. Weight in a distant band can pull a mark far out, and the centre too.", "The shares of the highest filled and the lowest empty state are means over any states that are degenerate with them. Those within 0.3 eV can differ, since a flatter band nearby can outweigh that state.", "The rest of the states lies in shells that aren't named, such as most elements' outer s, or in no orbital, as between the atoms. Most metals' empty p shells aren't projected on, so their neighbours' counts and shares take in part of that weight.", "The remaining notes are on the crystal's structure and ground state.", "The gap in r²SCAN+rVV10 is typically 20 to 30% too narrow, by our tests."], "caution": "Some of these results are doubtful; see the notes after them.", "values": {"filled_shells": {"Cd 4d": {"electrons_per_atom": 10.0, "centre_eV": -6.33, "lower_mark_eV": -7.3, "upper_mark_eV": -4.5}, "C 2p": {"electrons_per_atom": 2.6, "centre_eV": -5.19, "lower_mark_eV": -9.9, "upper_mark_eV": -0.6}, "O 2p": {"electrons_per_atom": 4.8, "centre_eV": -3.23, "lower_mark_eV": -7.3, "upper_mark_eV": -0.7}, "N 2p": {"electrons_per_atom": 3.4, "centre_eV": -5.09, "lower_mark_eV": -10.2, "upper_mark_eV": -1.5}, "H 1s": {"electrons_per_atom": 0.7, "centre_eV": -6.54, "lower_mark_eV": -9.9, "upper_mark_eV": -4.4}}, "shares_within_0.3_eV_of_the_valence_band_top_percent": {"C 2p": 64, "O 2p": 24, "N 2p": 9, "Cd 4d": 1, "the rest": 1}, "shares_within_0.3_eV_of_the_conduction_band_bottom_percent": {"C 2p": 86, "N 2p": 8, "O 2p": 1, "the rest": 5}, "shares_of_the_highest_filled_state_percent": {"C 2p": 86, "N 2p": 10, "O 2p": 4, "the rest": 1}, "shares_of_the_lowest_empty_state_percent": {"C 2p": 88, "N 2p": 6, "O 2p": 1, "the rest": 5}}, "structure": {"cell": {"a": 4.69, "b": 13.343, "c": 10.116, "beta": 99.77}, "sites": [["Cd", "2a", 0, 0, 0], ["C", "4e", 0.0433, 0.1879, 0.6513], ["C", "4e", 0.0283, 0.7133, 0.3498], ["C", "4e", 0.2829, 0.2286, 0.0162], ["C", "4e", 0.3744, 0.0883, 0.5339], ["C", "4e", 0.4157, 0.072, 0.4028], ["C", "4e", 0.4371, 0.0315, 0.7788], ["C", "4e", 0.4593, 0.0162, 0.6328], ["O", "4e", 0.2245, 0.5093, 0.3168], ["O", "4e", 0.3665, 0.5815, 0.651], ["N", "4e", 0.1231, 0.1617, 0.0662], ["N", "4e", 0.2422, 0.1786, 0.5656], ["H", "4e", 0.0324, 0.6249, 0.7978], ["H", "4e", 0.1767, 0.6753, 0.2967], ["H", "4e", 0.3391, 0.1271, 0.3262], ["H", "4e", 0.4326, 0.2123, 0.9489]], "relaxed_in": "r²SCAN+rVV10", "starting_structure": "a measured one from the Crystallography Open Database"}, "ground_state": {"method": "r²SCAN+rVV10", "program": "our DFT code", "energy_above_hull_meV_per_atom": 215, "magnetic_order": "none"}, "notes_on_the_results": {"notes": ["What a shell has below the lowest energy that is counted, as in the 2s bands of N, O and F, is left out, so its count can be short. That limit may run through a band here, so the marks and centres of N 2p may depend on it."]}, "run_times": {"this_property": ["Our DFT code, r²SCAN+rVV10 single point with density of states (62 atoms, 54 k-points, 360-point k-mesh for the density of states): 98 s on 16 vCPUs (AMD EPYC)."]}}